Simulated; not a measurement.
{"molecule": "HfCl4(CO)", "what": "The cross section and rate for the ionisation of carbonyltetrachlorohafnium by electrons, with its polarisability, in the gas", "formula": "CCl4HfO", "ligands": {"CO": "carbonyl"}, "about": "Each species is calculated as one molecule in vacuum, in its lowest form found. Molecules are chosen to fill series, and some have never been made.", "series": ["The ions of MCl4(CO), in the gas", "The ions of Hf(CO)X4, in the gas", "The ions of HfCl4L (L neutral), in the gas"], "method": {"structure": "The lowest form found of the neutral, a singlet, from starts that the learned potential OrbMol-v2 proposed. It was relaxed in ωB97X-D3(BJ), in PySCF.", "cross_section": "The binary-encounter-Bethe (BEB) model of Kim and Rudd (Phys. Rev. A 50, 3954), a formula with no fitted constant, on the binding and kinetic energies of Hartree–Fock orbitals from PySCF 2.15.1. Those are in def2-TZVP. The level with the largest share (90%) of the orbital that ωB97X-D3(BJ)'s ion lacks is moved to ωB97M-V's vertical ionisation energy, as is any that lies above that, and the others keep Hartree–Fock's energies, which are often too deep. The rates depend strongly on those levels, so they're rougher than the peak. It's the total over all the ions that a collision gives, but leaves out excitation followed by autoionisation. Orbitals of like energies are listed together. Atoms beyond Ne have that basis uncontracted, and SBKJC core potentials, after Huo and Kim (Chem. Phys. Lett. 319, 576). Ionisation from those cores is left out.", "on_G₀W₀'s_levels": "The same sum, on ωB97X-D3(BJ)'s orbitals in that basis, with their binding energies from PySCF's G₀W₀ (density-fitted, by analytic continuation), and with no level moved. Each estimates a band of the photoelectron spectrum, without spin–orbit coupling, though beyond about 20 eV a real band often breaks up into satellites. Levels that DFT puts deeper than 40 eV only keep DFT's energies, and are marked so. A level's make-up is Löwdin's, in the free atoms' orbitals.", "dipole_and_polarisability": "ωB97M-V without its VV10 term, in PySCF, with all electrons in x2c-TZVPPall and diffuse functions. The polarisability is the electronic part alone, from the dipole in small static fields."}, "checks_against_measurements": ["On 1 measured peak cross section of a transition metal's compound, BEB on Hartree–Fock's levels is off by 0.30 Å² (2.0%), but that is too few to judge. BEB on G₀W₀'s levels is off by 9.7%.", "The rates, and the cross sections away from the peak, aren't checked.", "On 23 measured first photoelectron bands of transition metals' compounds (mostly closed shells), G₀W₀ is off by a mean of 0.25 eV (2.6%) and at most 0.7 eV, which passes the limit of 5% that was set beforehand. Their deeper levels aren't checked.", "On 16 measured polarisabilities (of hydrides, halides, three metallocenes and OsO4), ωB97M-V is off by a mean of 0.31 Å³ (3.6%), which passes the limit of 6% that was set beforehand, as do its trends. It had no case like this one, so this counts as unchecked."], "vertical_ionisation_energy_eV": {"ωB97M-V": 11.6, "PBE0-D3(BJ)": 11.14, "r²SCAN-D4": 10.83, "B2GP-PLYP-D3(BJ)": 11.56, "CCSD(T)": 11.65}, "Hartree–Fock_orbitals_[binding_eV,kinetic_eV,electrons]": [[12.6, 23.9, 4, "moved to the ionisation energy"], [12.9, 23.3, 2], [12.9, 26.6, 2], [13.6, 22.1, 4], [14.0, 21.6, 4], [14.4, 25.8, 6], [15.1, 23.9, 2], [18.5, 39.4, 2], [19.0, 53.9, 4], [23.4, 71.7, 2], [29.5, 16.1, 6], [30.0, 14.5, 2], [43.0, 79.1, 2], [47.5, 43.1, 6], [84.3, 33.2, 2], [310.9, 436.2, 2], [563.9, 794.4, 2]], "BEB_cross_section_Å²": {"12 eV": 0.0843, "15 eV": 1.53, "20 eV": 5.78, "30 eV": 11.6, "50 eV": 16.5, "70 eV": 17.6, "100 eV": 17.2, "200 eV": 13.7, "500 eV": 8.03, "1000 eV": 4.87}, "its_peak": {"eV": 76, "Å²": 17.7}, "BEB_rate_coefficient_for_Maxwellian_electrons_m³_per_s": {"kT = 2 eV": {"value": 2.1e-16, "with_the_methods'_highest_and_lowest_ionisation_energies": [2.1e-16, 2.7e-16]}, "kT = 3 eV": {"value": 2.4e-15, "with_the_methods'_highest_and_lowest_ionisation_energies": [2.3e-15, 2.8e-15]}, "kT = 5 eV": {"value": 1.9e-14, "with_the_methods'_highest_and_lowest_ionisation_energies": [1.9e-14, 2.1e-14]}, "kT = 10 eV": {"value": 1.1e-13, "with_the_methods'_highest_and_lowest_ionisation_energies": [1.1e-13, 1.2e-13]}}, "on_G₀W₀'s_levels": {"G₀W₀_levels_[binding_eV,kinetic_eV,electrons,make-up]": [[11.8, 24.2, 4, "99% Cl 3p"], [12.0, 23.7, 2, "100% Cl 3p"], [12.0, 27.9, 2, "90% Cl 3p"], [12.6, 22.5, 4, "95% Cl 3p"], [13.0, 22.0, 4, "79% Cl 3p"], [13.3, 26.0, 6, "83% Cl 3p"], [14.0, 24.2, 2, "81% Cl 3p"], [16.6, 39.9, 2, "31% C 2s, 28% C 2p"], [18.1, 55.3, 4, "69% O 2p, 27% C 2p"], [20.9, 71.9, 2, "59% O 2p, 21% O 2s"], [24.8, 15.7, 8, "89% Cl 3s"], [37.2, 80.3, 2, "57% O 2s"], [43.1, 43.1, 6, "98% Hf 5p", "DFT's"], [75.4, 33.7, 2, "98% Hf 5s", "DFT's"], [284.3, 435.3, 2, "99% C 1s", "DFT's"], [527.2, 793.7, 2, "100% O 1s", "DFT's"]], "BEB_cross_section_Å²": {"12 eV": 0.0442, "15 eV": 2.45, "20 eV": 7.27, "30 eV": 13.8, "50 eV": 19.0, "70 eV": 20.0, "100 eV": 19.3, "200 eV": 15.2, "500 eV": 8.84, "1000 eV": 5.34}, "its_peak": {"eV": 72, "Å²": 20.0}, "BEB_rate_coefficient_for_Maxwellian_electrons_m³_per_s": {"kT = 2 eV": 3e-16, "kT = 3 eV": 3.2e-15, "kT = 5 eV": 2.4e-14, "kT = 10 eV": 1.4e-13}, "agreement": "Its first level, at 11.78 eV, is 1% above ωB97M-V's vertical ionisation energy without its spin–orbit shift. Its peak is 13% above that on Hartree–Fock's levels, and its rate at kT = 3 eV is 34% above theirs."}, "in_ωB97M-V": {"dipole_moment_D": 2.43, "mean_polarisability_Å³": 16.0}, "atoms_in_ωB97X-D3(BJ)_Å": "Hf 0.000 0.000 0.000; Cl 1.947 -0.285 -1.265; Cl -0.375 2.155 0.830; Cl 0.512 -1.165 1.941; Cl -1.888 -1.150 -0.764; C -0.575 1.314 -2.161; O -0.821 1.885 -3.092", "run_times": ["ωB97X-D3(BJ) relaxations of a neutral species, with its vibrations, and its single points in four functionals and with spin–orbit coupling, and its ions at that structure, its Hartree–Fock orbitals and its dipole in small fields, in PySCF (7 atoms): 1,025 s on 8 vCPUs (AMD EPYC).", "ωB97X-D3(BJ) single points of a neutral and its cation, with the neutral's Hartree–Fock orbitals and G0W0 levels, in PySCF (7 atoms): 126 s on 8 vCPUs (AMD EPYC)."]}